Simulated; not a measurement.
{"formula": "La2Ti2SiO9", "space_group": "C2/m", "property": "point defect", "of": {"defect": "Ti vacancy", "site": ["Ti", "4g", 0, 0.2412, 0]}, "method": {"name": "HSE06 supercell at one k-point, with the atoms held where r²SCAN left them after a search in PBEsol, and corrected for its size", "program": "VASP 6.6.1, with our DFT code for the band gap and the permittivities, and pydefect 0.10.1 for the correction"}, "notes": ["Only the nearest neighbours are listed, so longer bonds may be left out.", "The remaining notes are on the crystal's structure and ground state.", "In a wide-gap oxide of Ti, V, Nb, Ta, Mo or W, the gap in r²SCAN is typically 0 to 15% below the measured edge of absorption, by our tests."], "caution": "Some of these results are doubtful; see the notes after them.", "structure": {"cell": {"a": 17.025, "b": 5.744, "c": 7.66, "beta": 111.09}, "sites": [["La", "4i", 0.1057, 0, 0.6947], ["La", "4i", 0.2114, 0, 0.3042], ["Ti", "4g", 0, 0.2412, 0], ["Ti", "4i", 0.4187, 0, 0.5523], ["Si", "4i", 0.3382, 0, 0.0208], ["O", "4h", 0, 0.2783, 0.5], ["O", "4i", 0.0242, 0, 0.1779], ["O", "4i", 0.2451, 0, 0.8695], ["O", "4i", 0.3463, 0, 0.2368], ["O", "4i", 0.4726, 0, 0.814], ["O", "8j", 0.1169, 0.2576, 0.0126], ["O", "8j", 0.1605, 0.2604, 0.4819]], "relaxed_in": "r²SCAN", "starting_structure": "a measured one from the Crystallography Open Database"}, "values": {"host_band_gap_eV": 4.25, "stable_charges": null, "transition_levels": [{"charges": "+4/+3", "above_valence_band_eV": null, "below_conduction_band_eV": null}, {"charges": "+3/+2", "above_valence_band_eV": null, "below_conduction_band_eV": null}, {"charges": "+2/+1", "above_valence_band_eV": 1.09, "below_conduction_band_eV": 3.16}, {"charges": "+1/0", "above_valence_band_eV": 1.44, "below_conduction_band_eV": 2.81}, {"charges": "0/-1", "above_valence_band_eV": null, "below_conduction_band_eV": null}, {"charges": "-1/-4", "above_valence_band_eV": null, "below_conduction_band_eV": null}]}, "ground_state": {"method": "r²SCAN", "program": "our DFT code", "energy_above_hull_meV_per_atom": 0, "magnetic_order": "none"}, "notes_on_the_results": {"notes": ["Charges from +4 to −4 were calculated, in a supercell of 84 atoms whose images lie 9.6 Å apart. There, at one mean-value k-point, away from Γ, VASP relaxed 71 defect structures with PBEsol, and then, with r²SCAN, the best at each charge that the defect held. A relaxation stops, often at its first step in the second functional, once it is predicted to gain under 4 meV more in the first or 8 meV in the second, and that gain is counted. One that runs out of steps may have up to 50 meV left. The size correction (after Kumagai and Oba) uses a static permittivity of 26 to 40 by axis. Of two sites it is on the one that is lowest at a charge of −4, by 0.61 eV in PBEsol. Its other charges were started only there, and on another site its levels may differ.", "VASP then ran HSE06 on nine of the defect's structures and on the perfect cell, with the atoms held. Those are the states that were stable in r²SCAN or might become so, and the hybrid hasn't tested any other charge. The valence-band top is the perfect cell's highest level, moved by r²SCAN's step from its k-point to the true top, and the gap of 4.3 eV is HSE06's by our DFT code.", "The study in r²SCAN has these doubts. The closed shell at a charge of −2 came out unstable beside a stable open one, from whose structure it wasn't started. So a lower form or spin of it may have been missed, and its energy and levels aren't settled. With the Fermi level at the valence-band top, Si on Ti's site and a distant vacancy of Si together may cost less, so there this vacancy may turn into such a pair. The hybrid ran only on its structures, so a level beside a charge of −2 isn't settled here either.", "A hybrid can put a charge's structures and spins in another order than r²SCAN does, and tends to favour bonds between anions. So any other one that r²SCAN had relaxed was to be repeated too, if by r²SCAN's differences of energy it would come within 0.2 eV of being stable in HSE06, or within 0.8 eV where it has more such bonds than r²SCAN's choice. That added two runs, at a charge of 0 and −2, but none of them changes the stable states.", "As the Fermi level rises through the gap, the defect's charge seems to go from +4 to +3, then +2, then +1, then 0, then −1, then −4. (+2/+1) lies 1.09 eV above the valence-band top and 3.16 eV below the conduction-band bottom. (+1/0) lies 1.44 eV above the valence-band top and 2.81 eV below the conduction-band bottom. (−1/−4) isn't settled, and came out 1.71 eV above the valence-band top and 2.55 eV below the conduction-band bottom.", "At a charge of −4, its 6 nearest O (at first 1.88 to 1.99 Å away) move by 0.1 to 0.3 Å outwards. At a charge of −1, with one unpaired electron and 83% of the atoms' spin on two O, one O atom nearby moves 1.5 Å towards the site, and then has 1 O at 1.36 Å. At a charge of 0, one O atom nearby moves 1.6 Å, and then has 2 O at 1.42 to 1.50 Å. At a charge of +1, with one unpaired electron and 82% of the atoms' spin on two O, one O atom nearby moves 2.4 Å, into the empty site, and then has 1 O at 1.35 Å, and 4 atoms have between them formed 2 O–O bonds of 1.35 to 1.47 Å. At a charge of +2, one O atom nearby moves 2.3 Å, into the empty site, and then has 2 O at 1.41 to 1.54 Å, and 5 atoms have between them formed 3 O–O bonds of 1.41 to 1.54 Å.", "At a charge of +3, HSE06 leaves a force of 1.6 eV/Å, net of any in the perfect cell, on an atom, so that state might gain up to some tenths of an eV by relaxing.", "At a charge of +3 at least one starting structure didn't settle, or rearranged the whole cell, and is left out. At a charge of −2 or above, the vacancy's holes can bond the anions around it in many ways. So further starting structures brought those anions together, or moved one towards the empty site. The most promising new structures, if any, were also relaxed in r²SCAN, and count where it finds them clearly lower. A still lower one isn't ruled out. That near the valence-band top, and at so high a charge, (+4/+3) and (+3/+2) may not lie in the gap at all, given the error of the correction for the cell's size.", "The charges +3 and 0 are stable by 0.05 eV at most, which is within this method's error, so they may not all be stable. In the study in r²SCAN, the last hole at a charge of +4 and +3 is bound hardly more deeply, if at all, than one that traps itself in the perfect crystal, which gains 0.75 eV with its self-interaction avoided. So it may belong or pass to the host, and those charges may not be stable. In such a compound of Ti, HSE06's gap may be too wide as well as too narrow, and the levels' depths err with it.", "Separate calculations, on this crystal or similar ones, suggest that, at a charge of +4, +3, +2, +1, 0 or −1, the vacancy may have a lower structure than this search found. So the values that this is estimated to change most aren't given, and others may be off by some tenths of an eV. The other values and notes are for the structures that were found, which may persist behind a barrier that wasn't calculated."], "on_the_method": {"known_error": "This sort of defect wasn't checked systematically, but donors' levels deeper than 0.1 eV were 0.3 eV from measured ones on average, and anion vacancies' 0.5 eV."}}, "run_times": {"this_property": ["Our DFT code, r²SCAN single point (28 atoms, 36 k-points): 7 s on 16 vCPUs (AMD EPYC).", "Our DFT code, HSE06 single point with band energies (28 atoms, 16 k-points, bands at 2 k-points): 2.2 min on 16 vCPUs (AMD EPYC).", "Our DFT code, r²SCAN single point with band energies (28 atoms, 60 k-points, bands at 4 k-points): 20 s on 4 vCPUs (AMD EPYC 9R45).", "Our DFT code, r²SCAN DFPT Γ-point phonons, permittivity and Born charges with their ground state (28 atoms, 36 k-points, further k-points of its own for the field's response): 93 s on 16 vCPUs (AMD EPYC).", "pydefect, finite-size charge corrections, 75 runs: 2 to 4 s each on 4 vCPUs, summing to 3.3 min.", "Its runs, timed or not, include those on the perfect crystal, and the semilocal search for the defect's structures."]}}